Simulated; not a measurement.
{"material": "R-3c LaCuO₃(10-14) on P4₂/mnm IrO₂(100)", "family": "joints between two conductors", "design": {"substrate": "IrO2", "film": "LaCuO3", "fit": 1}, "method": "One abrupt interface between two stoichiometric slabs in vacuum, at 0 K, with the film strained to the substrate. Indices are on the axes of each space group's standard setting. Each crystal was relaxed beforehand in r²SCAN+rVV10 in VASP. The learned potential PET-MAD ranked its faces and endings, and with D3 chose the arrangement, and but for magnetic metals and some other magnets set the film's thinning and inner displacements and each slab's far face, which DFT holds as they are. r²SCAN+rVV10 in our DFT code (PAW, 480 eV, dipole correction) relaxed up to 6 Å on each side of the interface, and the same atoms of each slab alone, for up to three pairs of endings. The values are those of the pair with the highest work of separation less the cost of its two cuts, which is the potential's less what the bare slabs gain in DFT.", "check_against_measurements": {"summary": "The works were compared with published values for 30 pairs. The 6 pairs of solid elements, whose values rest on estimated surface energies, were 0.27 J/m² off (root mean square), but the 24 of a metal on a carbide, nitride or boride, mostly measured as liquid drops and then raised by 28% (the median by which the solid metals' calculated surface energies exceed their liquids' measured surface tensions), were 1.3 J/m² too high on average, and their differences hardly beat predicting none (1.15 against 1.26 J/m²). The work functions of 41 faces, nearly all of elements, were 0.31 eV off, and 0.11 eV too low on average. Works between other compounds, and the distance, are unchecked. About a fifth of the library was added after this comparison: most of its magnets, ordered alloys and semimetals, every crystal of over 24 atoms, and those with Pr, Nd or a noble gas.", "properties": {"work of separation": {"bar": "missed, with an error in a change of 1.18 J/m², against a bar of 0.45 and 1.44 for predicting no change", "least_change_taken_as_resolved": "1.45 J/m²"}, "contact potential": {"bar": "missed, with an error in a change of 0.41 eV, against a bar of 0.30 and 0.82 for predicting no change", "least_change_taken_as_resolved": "0.45 eV"}}}, "warnings": ["Nothing tests how far the two crystals would react in time, or whether this interface could be grown. Other faces, endings or oxygen contents can give very different values."], "substrate": {"formula": "IrO2", "space_group": "P4_2/mnm", "lattice_lengths_A": [4.47, 4.47, 3.159], "face": "(100)", "cells_in_the_ending": 1, "outer_planes_before_relaxing": "O, Ir at 0.9 Å, O at 1.7 Å, O at 2.2 Å", "on_the_relaxed_bare_face": "each element's outermost atom lies at a depth of 0.0 Å for O and 0.9 Å for Ir", "bare_work_function_eV": 6.18}, "film": {"formula": "LaCuO3", "space_group": "R-3c", "lattice_lengths_A": [5.47, 5.47, 13.144], "face": "(10-14)", "cells_in_the_ending": 1, "outer_planes_before_relaxing": "O₂, La₂Cu₂O₂ at 1.2 Å, O₄ at 2.6 Å (the cut goes through a plane of O₄, and leaves it partly filled, with O₂)", "on_the_relaxed_bare_face": "each element's outermost atom lies at a depth of 0.0 Å for O, 0.9 Å for Cu and 1.0 Å for La", "note": "The lattice lengths are the unstrained crystal's, and the bare levels the strained film's.", "bare_work_function_eV": 5.9}, "fit": "1 cell of LaCuO₃(10-14) on 3 of IrO₂(100), with [1-210] along [01-1], in 42.4 Å² and 104 atoms; the film is strained by +0.7% and +0.1% in the plane and −0.1% along its normal", "values": {"work_of_separation_J_per_m2": 3.23, "shortest_distance_across_A": 1.89, "contact_potential_eV": -0.28}, "standard_errors": {}, "definitions": {"work_of_separation_J_per_m2": "The energy to part the interface into two relaxed slabs, with the film still strained.", "shortest_distance_across_A": "The shortest distance between an atom of the substrate and one of the film.", "contact_potential_eV": "The film's work function less the substrate's, on the bare faces that join."}, "search": ["the learned potential PET-MAD, with D3's dispersion, relaxed 48 placings of 2 pairs of endings, and has a work of separation of 3.01 J/m² for this one", "IrO₂ ends, before relaxing and in one cell of its face, in O, Ir at 0.9 Å, O at 1.7 Å, O at 2.2 Å", "LaCuO₃ ends, before relaxing and in one cell of its face, in O₂, La₂Cu₂O₂ at 1.2 Å, O₄ at 2.6 Å (the cut goes through a plane of O₄, and leaves it partly filled, with O₂)"], "other_endings": ["in the same DFT with LaCuO₃ ending in O₂, La₂Cu₂O₂ at 1.5 Å, O₄ at 2.8 Å (the cut goes through a plane of O₄, and leaves it partly filled, with O₂), which ranks 0.11 J/m² behind: contact potential −0.26 eV and work of separation 3.25 J/m², with a bare work function of 5.93 eV for LaCuO₃ and O–Ir nearest across (its joined cell's furthest atom, of O, moved 2.39 Å; less sure, for a rearranged joined cell and a rearranged bare slab)"], "bonding": "shortest distance across 1.89 Å (O–Ir, the film's atom first); contacts within 1.17 times their covalent radii and 0.7 Å of both atoms' shortest: O–Ir 7.1 per nm² at 1.89–1.97 Å, Cu–O 4.7 per nm² at 1.98–2.30 Å, La–O 4.7 per nm² at 2.32–2.68 Å", "structure": {"cell_A": [[3.159, 4.47, 0.0], [-6.318, 4.47, 0.0], [0.0, 0.0, 40.32]], "symbols": "O Ir O O Ir O O Ir O O Ir O O Ir O O Ir O O Ir O O Ir O O Ir O O Ir O O Ir O O Ir O O Ir O O Ir O O Ir O O Ir O O Ir O O Ir O O O La La Cu Cu O O O O O O La La Cu Cu O O O O O O La La Cu Cu O O O O O O La La Cu Cu O O O O O O La La Cu Cu O O O O", "substrate_atoms": 54, "positions_from_the_learned_potential_A": [[-3.16, 6.13, 6.77], [-1.58, 6.67, 7.78], [-3.16, 7.59, 8.63], [-1.58, 5.36, 9.17], [-3.16, 4.48, 10.02], [-4.74, 3.61, 10.89], [-3.16, 5.85, 11.41], [-1.58, 6.71, 12.28], [-3.16, 7.56, 13.13], [-1.58, 5.32, 13.66], [-3.16, 4.46, 14.52], [-4.74, 3.59, 15.36], [-3.15, 5.83, 15.91], [-1.58, 6.7, 16.77], [-3.18, 7.6, 17.54], [-1.59, 5.35, 18.22], [-3.17, 4.46, 19.05], [-4.75, 3.42, 19.59], [-0.0, 1.66, 6.77], [-4.74, 6.67, 7.78], [-0.0, 3.12, 8.63], [-4.74, 5.36, 9.17], [0.0, 0.01, 10.02], [1.58, 3.61, 10.89], [-0.0, 1.38, 11.41], [1.58, 2.24, 12.28], [0.0, 3.09, 13.13], [-4.74, 5.32, 13.66], [-3.16, 8.93, 14.52], [1.57, 3.59, 15.35], [-0.01, 1.35, 15.92], [-4.74, 6.7, 16.74], [0.01, 3.12, 17.59], [-4.71, 5.36, 18.15], [-6.28, 4.46, 18.96], [1.61, 3.67, 19.89], [-0.0, 6.13, 6.77], [-1.58, 2.2, 7.78], [-3.16, 3.12, 8.63], [1.58, 5.36, 9.17], [0.0, 4.48, 10.02], [-1.58, 3.61, 10.89], [-0.0, 5.85, 11.41], [-1.58, 2.24, 12.28], [-3.16, 3.09, 13.13], [1.58, 5.32, 13.66], [-0.0, 4.47, 14.52], [-1.57, 3.59, 15.36], [0.0, 5.82, 15.93], [-1.58, 2.24, 16.78], [-3.14, 3.15, 17.57], [1.58, 5.39, 18.23], [-0.03, 4.45, 19.05], [-1.62, 3.51, 19.89], [-3.56, 7.8, 33.55], [-2.41, 2.71, 33.54], [-1.36, 7.42, 32.54], [1.84, 5.24, 32.54], [-1.43, 3.99, 32.6], [-4.43, 6.45, 32.6], [-2.81, 5.39, 32.52], [0.11, 2.82, 32.52], [-5.24, 5.08, 31.54], [-0.41, 5.21, 31.54], [-2.26, 3.2, 30.94], [-3.95, 7.49, 30.94], [0.16, 3.04, 29.89], [-3.0, 5.26, 29.89], [-2.98, 8.63, 29.86], [0.16, 6.37, 29.86], [-1.27, 0.99, 29.88], [-1.55, 7.3, 29.88], [-0.57, 5.05, 28.69], [-5.14, 5.29, 28.69], [-3.88, 7.73, 28.38], [-2.46, 3.05, 28.38], [-1.45, 7.53, 27.17], [1.71, 5.29, 27.17], [-1.45, 4.18, 27.17], [-4.61, 6.41, 27.17], [-2.87, 5.5, 27.16], [-0.03, 2.84, 27.17], [-5.39, 5.14, 25.98], [-0.43, 5.29, 25.96], [-2.26, 3.25, 25.66], [-4.07, 7.52, 25.62], [0.05, 3.07, 24.54], [-3.11, 5.33, 24.54], [-3.03, 8.61, 24.45], [0.08, 6.44, 24.46], [1.77, 5.41, 24.39], [-1.57, 7.38, 24.63], [-0.92, 5.28, 23.22], [-5.18, 5.16, 23.22], [-3.66, 7.43, 22.74], [-2.46, 3.14, 22.84], [-1.48, 7.54, 21.88], [1.67, 5.31, 21.98], [-1.36, 4.26, 21.7], [-4.73, 6.49, 21.47], [-3.24, 5.42, 20.78], [0.17, 3.04, 22.14], [0.28, 0.99, 20.54], [-0.28, 5.54, 20.62]], "relaxed_positions_A": [[-3.16, 6.13, 6.77], [-1.58, 6.67, 7.78], [-3.16, 7.59, 8.63], [-1.58, 5.36, 9.17], [-3.16, 4.48, 10.02], [-4.74, 3.61, 10.89], [-3.16, 5.85, 11.41], [-1.58, 6.71, 12.28], [-3.16, 7.56, 13.13], [-1.58, 5.32, 13.66], [-3.16, 4.47, 14.51], [-4.74, 3.6, 15.36], [-3.15, 5.84, 15.9], [-1.58, 6.7, 16.77], [-3.19, 7.6, 17.54], [-1.59, 5.37, 18.21], [-3.17, 4.49, 19.03], [-4.75, 3.46, 19.58], [-0.0, 1.66, 6.77], [-4.74, 6.67, 7.78], [-0.0, 3.12, 8.63], [-4.74, 5.36, 9.17], [0.0, 0.01, 10.02], [1.58, 3.61, 10.89], [-0.0, 1.38, 11.41], [1.58, 2.24, 12.28], [0.0, 3.09, 13.13], [-4.74, 5.32, 13.66], [-3.16, 8.94, 14.51], [1.58, 3.61, 15.35], [-0.01, 1.36, 15.91], [-4.74, 6.71, 16.73], [0.02, 3.13, 17.58], [-4.72, 5.37, 18.12], [-6.29, 4.49, 18.94], [1.62, 3.66, 19.85], [-0.0, 6.13, 6.77], [-1.58, 2.2, 7.78], [-3.16, 3.12, 8.63], [1.58, 5.36, 9.17], [0.0, 4.48, 10.02], [-1.58, 3.61, 10.89], [-0.0, 5.85, 11.41], [-1.58, 2.24, 12.28], [-3.16, 3.09, 13.13], [1.58, 5.32, 13.66], [0.0, 4.47, 14.51], [-1.57, 3.6, 15.36], [0.0, 5.83, 15.93], [-1.58, 2.24, 16.77], [-3.15, 3.16, 17.56], [1.57, 5.39, 18.2], [-0.02, 4.46, 19.01], [-1.63, 3.51, 19.86], [-3.54, 7.78, 33.55], [-2.39, 2.7, 33.54], [-1.34, 7.41, 32.54], [1.85, 5.22, 32.53], [-1.42, 3.98, 32.6], [-4.42, 6.44, 32.6], [-2.79, 5.38, 32.52], [0.12, 2.8, 32.52], [-5.22, 5.07, 31.54], [-0.4, 5.2, 31.54], [-2.24, 3.18, 30.94], [-3.94, 7.48, 30.94], [0.18, 3.03, 29.89], [-2.99, 5.25, 29.89], [-2.97, 8.62, 29.86], [0.17, 6.36, 29.86], [-1.25, 0.98, 29.88], [-1.54, 7.29, 29.88], [-0.55, 5.04, 28.69], [-5.13, 5.27, 28.69], [-3.87, 7.72, 28.38], [-2.45, 3.04, 28.38], [-1.43, 7.52, 27.17], [1.72, 5.28, 27.17], [-1.44, 4.16, 27.17], [-4.59, 6.4, 27.17], [-2.86, 5.49, 27.16], [-0.02, 2.83, 27.17], [-5.36, 5.14, 25.96], [-0.42, 5.27, 25.96], [-2.25, 3.25, 25.66], [-4.06, 7.51, 25.63], [0.05, 3.07, 24.54], [-3.12, 5.32, 24.53], [-3.03, 8.59, 24.43], [0.09, 6.43, 24.46], [1.79, 5.4, 24.38], [-1.57, 7.37, 24.61], [-0.91, 5.26, 23.22], [-5.2, 5.12, 23.17], [-3.65, 7.37, 22.74], [-2.45, 3.13, 22.82], [-1.47, 7.46, 21.85], [1.68, 5.3, 21.97], [-1.36, 4.25, 21.68], [-4.73, 6.48, 21.45], [-3.24, 5.45, 20.76], [0.2, 3.06, 22.14], [0.22, 1.13, 20.45], [-0.28, 5.54, 20.62]], "largest_force_eV_per_A": 0.048}, "run_times": ["structure search with the learned potential PET-MAD and D3 (104 atoms): 362 s on 16 vCPUs (AMD EPYC).", "r²SCAN+rVV10 relaxation of a slab in our DFT code, 5 runs (50 to 104 atoms): 54 to 287 s each on 16 vCPUs (AMD EPYC, Intel Xeon).", "r²SCAN+rVV10 single point of a slab in our DFT code, 5 runs (50 to 104 atoms): 39 to 198 s each on 16 vCPUs (AMD EPYC, Intel Xeon)."]}